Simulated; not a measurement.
{"formula": "La12Co5Ni", "space_group": "C2/m", "property": "Bader charges", "method": {"name": "r²SCAN+rVV10, with Bader's analysis of the density", "program": "our DFT code", "known_error": "In our tests on over 100 crystals, our DFT code's and VASP's mean charges of an element differed by 0.01 e in the median, and by about 0.3 e at most, in perchlorates, where our DFT code's match a calculation with all the electrons."}, "notes": ["Sites are numbered by element in the order of the structure's list, and are given only where an element's atoms differ by 0.05 e or more.", "A Bader charge is not an oxidation state: in a salt it's usually smaller, and in an alloy it also counts how the atoms share the space.", "Our own script averages the atoms' charges, and gives any maximum of the density on a bond between two like atoms of a non-metal or metalloid to those atoms.", "Electrons between the atoms, as in an electride, count as an atom's unless the density has a maximum there.", "The remaining notes are on the crystal's structure and ground state.", "r²SCAN puts the magnetic metals Cr, Fe and Co too low in energy beside many of their compounds, so one that has been made can seem unstable, most of all where that element is among its competing phases."], "caution": "The crystal's structure or ground state is in some doubt; see the notes after the results.", "values": {"mean_charges_e": {"La": 0.75, "Co": -1.51, "Ni": -1.5}, "charges_of_unlike_sites_e": {"Co1": -1.49, "Co2": -1.49, "Co3": -1.55}, "mean_basin_volumes_Å3": {"La": 32.7, "Co": 24.6, "Ni": 25.9}}, "structure": {"cell": {"a": 7.014, "b": 12.264, "c": 12.748, "beta": 99.5}, "sites": [["La", "4i", 0.1901, 0, 0.6159], ["La", "4i", 0.3684, 0, 0.1168], ["La", "8j", 0.1339, 0.1662, 0.8858], ["La", "8j", 0.2015, 0.329, 0.6158], ["Co", "2a", 0, 0, 0], ["Co", "4g", 0, 0.3339, 0], ["Co", "4h", 0, 0.1664, 0.5], ["Ni", "2d", 0, 0.5, 0.5]], "relaxed_in": "r²SCAN+rVV10", "starting_structure": "a calculated one from the Alexandria database"}, "ground_state": {"method": "r²SCAN+rVV10", "program": "our DFT code", "energy_above_hull_meV_per_atom": 120, "magnetic_order": "ferromagnetic"}, "notes_on_the_results": {"notes": ["The remaining notes are on the crystal's structure and ground state.", "DFT often gives a metal weak moments that the real one lacks, so this one's may not be real."]}, "run_times": {"this_property": ["Our DFT code, r²SCAN+rVV10 single point with Bader charges, 2 runs (18 atoms, 196 k-points, spin-polarised): 2.7 to 8.8 min each on 16 vCPUs."]}}